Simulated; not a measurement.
{"formula": "RbNa2InBr4", "space_group": "P2/m", "property": "orbital make-up of the electronic states", "method": {"name": "r²SCAN+rVV10, with Löwdin's projections of the states", "program": "our DFT code", "known_error": "In our tests on 61 crystals, our DFT code and VASP agreed within 0.05 eV on a centre and 1 point on a share nine times in ten, but another choice of orbitals often changes a share by 10 to 60% of itself, and typically moves a centre by 0.1 eV, or by 0.3 for an early metal's d and 0.7 for a metal's p."}, "notes": ["Our DFT code projects the states on free atoms' orbitals, made orthogonal by Löwdin's method, and our own script averages over energy, so counts and shares are approximate.", "A shell's centre is the mean energy of the middle 80% of its filled states, over all its element's atoms, and its marks are the means around their 10% and 90% points. Its count includes its share of the bonds, so a formally empty shell has one too.", "Energies are from the valence-band top, and states are counted down to −17 eV. A shell may have gaps between its marks, so its centre is a mean and needn't be a level. Weight in a distant band can pull a mark far out, and the centre too.", "The shares of the highest filled and the lowest empty state are means over any states that are degenerate with them. Those within 0.3 eV can differ, since a flatter band nearby can outweigh that state.", "The rest of the states lies in shells that aren't named, such as most elements' outer s, or in no orbital, as between the atoms. Most metals' empty p shells aren't projected on, so their neighbours' counts and shares take in part of that weight.", "These states are calculated without spin–orbit coupling, which would split Br 4p, In 5p and Rb 4p.", "The remaining notes are on the crystal's structure and ground state.", "The gap of a halide in r²SCAN+rVV10 is typically 25 to 35% too narrow, by our tests."], "values": {"filled_shells": {"Rb 4p": {"electrons_per_atom": 6.0, "centre_eV": -10.21, "lower_mark_eV": -10.3, "upper_mark_eV": -10.1}, "In 5s": {"electrons_per_atom": 1.9, "centre_eV": -2.46, "lower_mark_eV": -4.3, "upper_mark_eV": -0.2}, "In 5p": {"electrons_per_atom": 0.9, "centre_eV": null, "lower_mark_eV": null, "upper_mark_eV": -2.0}, "Br 4p": {"electrons_per_atom": 5.6, "centre_eV": -2.1, "lower_mark_eV": -3.0, "upper_mark_eV": -1.4}}, "shares_within_0.3_eV_of_the_valence_band_top_percent": {"Br 4p": 57, "In 5s": 41, "the rest": 2}, "shares_within_0.3_eV_of_the_conduction_band_bottom_percent": {"In 5p": 70, "Br 4p": 12, "the rest": 17}, "shares_of_the_highest_filled_state_percent": {"Br 4p": 61, "In 5s": 36, "the rest": 2}, "shares_of_the_lowest_empty_state_percent": {"In 5p": 76, "Br 4p": 12, "the rest": 11}}, "structure": {"cell": {"a": 7.548, "b": 4.371, "c": 7.968, "beta": 108.44}, "sites": [["Rb", "1a", 0, 0, 0], ["Na", "1f", 0, 0.5, 0.5], ["Na", "1g", 0.5, 0, 0.5], ["In", "1e", 0.5, 0.5, 0], ["Br", "2m", 0.2428, 0, 0.7151], ["Br", "2n", 0.2669, 0.5, 0.2872]], "relaxed_in": "r²SCAN+rVV10", "starting_structure": "a calculated one from the Alexandria database"}, "ground_state": {"method": "r²SCAN+rVV10", "program": "our DFT code", "energy_above_hull_meV_per_atom": 44, "magnetic_order": "none"}, "notes_on_the_results": {"notes": ["Part of In 5p lies far down, among the s bands, which pull its lower mark down to −14.3 eV, and can pull its centre too, which comes out at −4.03 eV, so neither is given as a value.", "The highest energy at which Rb 4p holds most of the states is −10.08 eV, and the next band begins 5.60 eV above that."]}, "run_times": {"this_property": ["Our DFT code, r²SCAN+rVV10 single point with density of states (8 atoms, 96 k-points, 832-point k-mesh for the density of states): 27 s on 16 vCPUs (Intel Xeon)."]}}